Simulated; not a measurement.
{"film": "amorphous In–Zn oxide (In:Zn = 1:2)", "defect": "one added H", "method": "Plane-wave PAW DFT in VASP 6.6.1, with the potentials In_d, Ga_d_GW, Zn, O and H, at 450 eV, in a periodic amorphous cell of about 72 metal atoms, made self-consistent at the one k-point (¼, ¼, ¼). Each run begins with a rough one in PBEsol, which in a charged cell gives a BRMIX warning, as it starts from neutral atoms. Every run is a single point at a structure that r²SCAN relaxed in our DFT code, in a cell that a learned potential had quenched. A defect's structure is a minimum from a search about one site. It needn't be the lowest there, nor its charge the stable one. The cell has one defect for about 100 O, and a uniform background cancels any charge. Its O are matched to the perfect film's by the least movement, which also names any vacant site, and a distance from the defect is from the nearest of that site and its H. r²SCAN and LAK are meta-GGAs, and HSE06 is a screened hybrid. A quadrupole coupling, as NMR sees it, is C_Q = eQV_zz/h, where V_zz is the largest principal value in size of the electric field gradient at the nucleus, with the atoms at rest and no spin. η is that tensor's asymmetry, from 0 to 1, and near 1 the sign of C_Q means little. Q is 2.85783 for ²H, −25.58 for ¹⁷O, 772 for ¹¹⁵In, 107 for ⁷¹Ga and 122 for ⁶⁷Zn, in mb (Pyykkö, Mol. Phys. 116, 1328, 2018), the last good to 8%. The cores are frozen, so their polarisation is left out. The atoms described are any H, any hydroxyl's O, the nearest metal to any H on metal and, where electrons are trapped, the nearby metal or pair of metals whose spheres gain most s electrons in r²SCAN. Beside an H, those must also match the metals that hold the electrons in our DFT code. If that leaves no O or no metal, the most changed one is added, which is that within 4 Å whose 1s level the defect moves most, up or down. In, Ga and Zn count as bonded to O within 2.65, 2.35 and 2.5 Å, and to H within 2.45, 2.2 and 2.25, and H to O within 1.3.", "film's_making": "The film is modelled by 7 cubic, periodic and stoichiometric cells of 156 atoms, with no surface and no hydrogen of their own. A learned potential cooled each from a melt, at 10 K/ps from 1,900 to 700 K, at no pressure. 1 more of this film's cells was dropped for beginning to crystallise. r²SCAN relaxed the cells to zero pressure, though a cube keeps a shear stress of about 1 GPa, and aged them: it put a vacancy (neutral, and +2) or a proton at each O, or a hydride beside each metal atom, relaxed, undid that and relaxed again, and kept any form that was over 0.04 eV lower with no O–O or metal–metal bond. A wider search can still find lower ones. A sputtered or ALD film isn't made so, and its structure may differ.", "known_errors": "Against PySCF's r²SCAN with all electrons in 11 small molecules, the gradients at In, Ga and Zn were on average 10 to 12% too small with the usual potentials, and 2 to 4% with semicore ones, which free the next s and p shells. With either they were about 4% too small at O, and 3% too large at H. In four cells of amorphous InGaZnO₄, semicore potentials raised In's by 10%, Ga's by 9% and Zn's by 4%. No value here is corrected for that. In five defects' cells with the usual potentials, a cutoff of 600 eV or four k-points moved an element's in r²SCAN by under 1% on average. No larger cell was tried, and no second code has repeated a film.", "lab_check": "Against seven measured couplings of Zn, Ga and O in crystalline oxides and hydroxides, r²SCAN's median miss was 20%, which misses our bar of 15%, LAK's 20% and HSE06's 18%. r²SCAN's were 20 to 26% too small at three Ga, 43% at the one Zn, and up to 17% too large at three O. With semicore potentials, which we tried afterwards, its median miss was 18%. We found none at In or H, or in a film.", "series": "Quadrupole couplings: added H atoms in amorphous In–Zn oxide (In:Zn = 1:2)", "cell": {"name": "cell 5, site 127", "atoms_with_no_defect": "In24 Zn48 O84", "side_Å": 12.48, "film's_density_g/cm³": 6.17}, "charge": "−1", "hydrogen_is": "a hydroxyl", "atoms_within_4_Å_of_the_defect_or_described_below,_by_their_numbers_in_this_cell,_xyz_in_Å": "H 156: 0.00 0.00 0.00; O 116: 0.33 -0.57 -0.72; O 106: -0.45 1.09 1.49; Zn 37: -1.15 -1.82 -1.07; Zn 60: -2.30 0.09 0.85; Zn 33: 1.97 -1.47 0.42; Zn 34: 1.35 1.92 0.87; O 120: -1.65 -1.83 0.90; O 110: 2.27 0.24 1.49; In 16: 0.81 0.19 3.02; Zn 67: 2.43 0.71 -1.88; In 21: -0.97 1.01 -2.83; O 127: 2.05 2.39 -0.88; O 108: 0.99 -2.92 1.41; O 93: 2.99 -1.09 -1.20; Zn 63: -1.79 2.79 -1.08; Zn 71: -0.62 -2.48 2.44; O 125: -3.11 1.81 0.03; O 130: 1.17 1.05 -3.32; O 103: -0.80 -0.93 -3.55; Zn 36: -1.75 1.59 3.01; O 133: -0.85 -0.87 3.69; O 143: -0.62 -3.59 -1.59", "about_this_form": ["In r²SCAN this form's highest filled level lies over the conduction edge or within 0.3 eV of it, so in a larger cell the band may take its electrons.", "Its H is bonded as at charge +1, and metals nearby trap the two further electrons. Except in Ga-rich films with no In, such forms nearly always lie over their site's form at +1 in HSE06, even with the Fermi level at the conduction edge.", "The film doesn't go back once this defect is undone, so its changes include a lasting rearrangement."], "nuclei": [{"nucleus": "²H of atom 156", "is": "a hydroxyl's H", "neighbours_(and_how_many_O_each_metal_has)": "nearest O at 0.976 and 1.90 Å; its O has Zn at 1.97 Å (4 O), Zn at 2.19 Å (5 O)", "C_Q_MHz": {"r²SCAN": 0.26, "LAK": 0.259, "HSE06": 0.262}, "η": {"r²SCAN": 0.07, "LAK": 0.07, "HSE06": 0.07}}, {"nucleus": "¹⁷O of atom 116", "is": "a hydroxyl's O", "neighbours_(and_how_many_O_each_metal_has)": "Zn at 1.97 Å (4 O), Zn at 2.19 Å (5 O); H at 0.976 Å", "from_the_defect_Å": 0.98, "in_the_perfect_film": "Zn at 1.99 Å (5 O), In at 2.06 Å (5 O), Zn at 2.09 Å (4 O), Zn at 2.27 Å (5 O)", "moved_from_there_Å": 2.67, "in_the_perfect_film_in_r²SCAN": {"C_Q_MHz": -3.78, "η": 0.99}, "C_Q_MHz": {"r²SCAN": -5.44, "LAK": -5.83, "HSE06": -5.53}, "η": {"r²SCAN": 0.69, "LAK": 0.6, "HSE06": 0.7}}, {"nucleus": "¹¹⁵In of atom 21", "is": "a metal with a share of the trapped electrons", "neighbours": "O at 2.08, 2.19 and 2.26 Å; nearest metal Zn at 2.62 Å", "from_the_defect_Å": 3.16, "in_the_perfect_film": "O at 2.06, 2.07, 2.07, 2.26 and 2.33 Å; nearest metal Zn at 3.08 Å", "moved_from_there_Å": 0.53, "s_electrons_gained_in_r²SCAN": 0.2, "in_the_perfect_film_in_r²SCAN": {"C_Q_MHz": -276, "η": 0.59}, "C_Q_MHz": {"r²SCAN": -436, "LAK": -451, "HSE06": -464}, "η": {"r²SCAN": 0.46, "LAK": 0.44, "HSE06": 0.44}}], "other_atoms_within_4_Å": {"columns": "the atom (and its neighbours), its distance from the defect in Å, C_Q in MHz in the perfect film in r²SCAN, the same here in r²SCAN, LAK and HSE06, and η here in r²SCAN", "rows": ["O 106 (InZn3) 1.90 3.23 3.34 3.18 3.53 0.50", "Zn 37 (4 O) 2.41 -23.2 -19.0 -19.2 -19.6 0.78", "Zn 60 (5 O) 2.45 14.2 17.4 17.9 17.6 0.68", "Zn 33 (5 O, was 4 O) 2.49 -20.0 -18.0 -18.4 -18.6 0.15", "Zn 34 (4 O) 2.50 19.5 20.8 21.2 21.2 0.38", "O 120 (Zn4) 2.62 -3.18 -3.14 -3.05 -3.22 0.61", "O 110 (In2Zn2) 2.73 -2.18 -1.98 -1.82 -2.10 0.54", "In 16 (5 O) 3.13 229 189 189 202 0.95", "Zn 67 (4 O) 3.15 16.7 -14.1 -14.4 -14.6 0.64", "O 127 (Zn4) 3.27 -2.38 -2.11 -2.05 -2.19 0.41", "O 108 (Zn4) 3.39 1.52 1.29 1.31 1.31 0.40", "O 93 (InZn3) 3.40 -1.49 1.76 1.62 1.90 0.83", "Zn 63 (3 O, was 4 O) 3.49 42.1 -20.1 -19.9 -20.3 0.35", "Zn 71 (4 O) 3.53 22.6 24.6 25.1 24.8 0.61", "O 125 (InZn3, was InZn4) 3.60 -1.37 -2.11 -1.99 -2.28 0.50", "O 130 (In3Zn, was In2Zn2) 3.67 -1.57 -1.71 -1.68 -1.79 0.37", "O 103 (In3) 3.75 4.25 3.30 3.00 3.52 0.88", "Zn 36 (4 O) 3.83 29.6 41.7 42.4 42.3 0.95", "O 133 (In2Zn2) 3.89 4.16 3.91 3.70 4.06 0.80", "O 143 (Zn4, was Zn3) 3.98 2.43 -1.93 -1.81 -2.02 0.60"]}, "run_times": ["r²SCAN ground state, with core levels and field gradients, in VASP, 2 runs (156 to 157 atoms): 573 to 604 s each on 16 vCPUs (AMD EPYC, Intel Xeon).", "LAK ground state, with core levels and field gradients, in VASP (157 atoms): 617 s on 16 vCPUs (AMD EPYC).", "HSE06 ground state, with core levels and field gradients, in VASP (157 atoms): 2,164 s on 16 vCPUs (Intel Xeon)."]}